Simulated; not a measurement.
{"material": "amorphous AlPO₄ on SiGe₃", "family": "amorphous insulators on silicon, germanium and other cubic channels", "design": {"channel": "SiGe3", "host": "Al", "guest": "P", "share": 0.5, "nitrogen": 0}, "what": "one cell of amorphous AlPO₄", "formula": "Al19O76P19", "method": "Quenched from the melt with the learned potential PET-MAD, which also gave the vibrations, and relaxed with its cell in r²SCAN (our DFT code). The gap with vibrations is from one snapshot, so its difference from the gap at rest is noisy. A gap is at Γ. It passes over one filled level for every 20 anions, and up to as many empty ones that are spread over fewer than ten atoms. The optical permittivity is from r²SCAN in VASP.", "check_against_measurements": {"summary": "This method failed its check, against internal photoemission from one group on 12 channels and photoemission from seven groups on silicon. Between channels, a change in the insulator's conduction edge over the channel's valence edge was 0.68 eV off (root mean square), where 0.5 was allowed and predicting no change gives 0.70. A change of insulator was 0.69 eV off for electrons, against 0.64, and 0.87 for holes, against 0.92. Without silica, both were about twice as far off as predicting no change. Against internal photoemission, the conduction edges of insulators other than silica lay 0.5 eV too low on silicon, on average, and 0.5 eV too high on germanium. Barriers for holes were 0.7 eV too high on average, and Al₂O₃'s and HfO₂'s on silicon 0.9 to 2.3 eV too high. Nine of the alloy channels weren't compared, SiGe among them. The channel's gap, which the barrier for electrons subtracts, is unchecked, as are the density, the permittivity and the bonds.", "properties": {}}, "caveats": ["By our own rule, a cell is partly crystallised if its cations' strongest Bragg peak is over half a perfect crystal's. Glassy ones have 0.15 to 0.4 of it, and some lie between.", "The hybrid's gaps of these glasses can miss those of real films by about 2 eV either way. Silica's is 9.9 eV against a measured 8.9 (Afanas'ev and Stesmans, 2000)."], "quench_ps": 13.8, "partly_crystallised": false, "density_g_cm3": 2.072, "optical_permittivity_zz": 2.01, "gap_ev": {"r2scan": 5.196, "hse06": 6.287, "dielectric_dependent_pbe0": 9.6, "dielectric_dependent_pbe0_with_vibrations": 9.065}, "cations": {"Al": {"anions_around": 4.105, "median_bond_angstrom": 1.769}, "P": {"anions_around": 4.0, "median_bond_angstrom": 1.525}}, "largest_force_left_ev_angstrom": 0.026, "structure_from_learned_potential": {"lattice_angstrom": [[12.302, 0.0, 0.0], [0.0, 12.302, 0.0], [0.0, 0.0, 12.302]], "sites_fractional": [["O", 0.2015, 0.3989, 0.5437], ["O", 0.3215, 0.0822, 0.5044], ["O", 0.5297, 0.9024, 0.0228], ["O", 0.6024, 0.4555, 0.9342], ["P", 0.4574, 0.8919, 0.7268], ["P", 0.9242, 0.6486, 0.3332], ["Al", 0.54, 0.7488, 0.5553], ["P", 0.1805, 0.3297, 0.2221], ["O", 0.479, 0.1584, 0.1242], ["O", 0.9506, 0.3433, 0.698], ["O", 0.9506, 0.9929, 0.614], ["P", 0.9675, 0.0143, 0.0988], ["O", 0.8889, 0.1473, 0.7635], ["O", 0.6678, 0.592, 0.1938], ["O", 0.0907, 0.0147, 0.7649], ["P", 0.8078, 0.8447, 0.7954], ["Al", 0.0318, 0.7433, 0.7835], ["O", 0.4094, 0.7651, 0.1765], ["O", 0.049, 0.5464, 0.5257], ["Al", 0.1887, 0.5407, 0.4989], ["O", 0.3896, 0.1242, 0.3], ["Al", 0.2072, 0.9577, 0.0975], ["O", 0.9288, 0.1317, 0.111], ["Al", 0.6581, 0.6703, 0.083], ["O", 0.5379, 0.2931, 0.8197], ["O", 0.2776, 0.4842, 0.393], ["Al", 0.0271, 0.2217, 0.0582], ["O", 0.0993, 0.1702, 0.9541], ["O", 0.5168, 0.982, 0.2231], ["O", 0.1855, 0.9883, 0.3742], ["O", 0.7316, 0.6069, 0.9721], ["O", 0.3554, 0.2912, 0.4573], ["O", 0.9293, 0.8355, 0.8151], ["Al", 0.8202, 0.0612, 0.6572], ["O", 0.9159, 0.7367, 0.0493], ["O", 0.7991, 0.4134, 0.1392], ["O", 0.2134, 0.8265, 0.1574], ["O", 0.7148, 0.5337, 0.7799], ["O", 0.052, 0.1705, 0.6377], ["P", 0.056, 0.0449, 0.6502], ["P", 0.9843, 0.6438, 0.0064], ["P", 0.5859, 0.9934, 0.5552], ["O", 0.8924, 0.9392, 0.1627], ["O", 0.6753, 0.4006, 0.3362], ["O", 0.9728, 0.982, 0.9785], ["O", 0.4998, 0.9904, 0.6558], ["O", 0.509, 0.357, 0.2303], ["O", 0.2935, 0.3164, 0.1755], ["P", 0.8692, 0.4239, 0.0399], ["O", 0.0408, 0.6257, 0.2955], ["P", 0.5986, 0.3074, 0.3051], ["Al", 0.6073, 0.8311, 0.9238], ["O", 0.3312, 0.782, 0.9572], ["O", 0.2856, 0.7907, 0.3379], ["O", 0.5482, 0.2531, 0.4023], ["O", 0.8539, 0.1898, 0.5812], ["O", 0.5537, 0.7091, 0.9931], ["P", 0.2627, 0.3668, 0.4395], ["Al", 0.0838, 0.0418, 0.9038], ["O", 0.7717, 0.7486, 0.7239], ["P", 0.7094, 0.5106, 0.899], ["P", 0.4273, 0.0647, 0.1997], ["O", 0.3316, 0.017, 0.1379], ["Al", 0.7346, 0.6243, 0.6657], ["O", 0.6262, 0.6459, 0.5835], ["O", 0.9949, 0.6396, 0.885], ["O", 0.8747, 0.7428, 0.2725], ["P", 0.9286, 0.2291, 0.674], ["O", 0.1372, 0.4434, 0.1985], ["O", 0.1946, 0.9584, 0.9544], ["O", 0.1602, 0.7839, 0.7976], ["P", 0.5521, 0.3286, 0.9313], ["Al", 0.6383, 0.1706, 0.1078], ["O", 0.8554, 0.5467, 0.3261], ["O", 0.4491, 0.347, 0.0017], ["Al", 0.7421, 0.4919, 0.2521], ["O", 0.6915, 0.046, 0.0917], ["O", 0.6349, 0.2671, 0.0041], ["O", 0.6902, 0.047, 0.588], ["O", 0.0926, 0.6359, 0.0653], ["Al", 0.8453, 0.8096, 0.1504], ["Al", 0.6193, 0.9357, 0.1291], ["P", 0.9599, 0.6234, 0.5638], ["Al", 0.2552, 0.8562, 0.8672], ["Al", 0.1297, 0.5826, 0.1917], ["Al", 0.432, 0.1625, 0.4338], ["O", 0.3517, 0.925, 0.7785], ["O", 0.8037, 0.4256, 0.9296], ["O", 0.0837, 0.0066, 0.1464], ["O", 0.6019, 0.8745, 0.5217], ["Al", 0.4394, 0.7877, 0.037], ["O", 0.1837, 0.3107, 0.35], ["O", 0.9244, 0.538, 0.0509], ["P", 0.2929, 0.754, 0.2157], ["O", 0.5501, 0.8705, 0.8052], ["O", 0.2945, 0.8761, 0.5145], ["O", 0.5265, 0.0576, 0.47], ["O", 0.9558, 0.3414, 0.0264], ["O", 0.4472, 0.7895, 0.6584], ["Al", 0.4262, 0.3, 0.1324], ["O", 0.1529, 0.9998, 0.5796], ["O", 0.778, 0.9525, 0.7468], ["O", 0.258, 0.6358, 0.2138], ["O", 0.2368, 0.6777, 0.5028], ["P", 0.3145, 0.7644, 0.4593], ["O", 0.0048, 0.7003, 0.6478], ["O", 0.7464, 0.833, 0.9059], ["P", 0.2361, 0.9975, 0.4809], ["O", 0.854, 0.5725, 0.5988], ["O", 0.4312, 0.7272, 0.4599], ["O", 0.702, 0.8087, 0.1298], ["O", 0.6637, 0.2261, 0.2353], ["O", 0.1023, 0.248, 0.1784], ["O", 0.9318, 0.691, 0.4545]]}, "structure_after_r2scan": {"lattice_angstrom": [[12.347, 0.086, 0.31], [0.086, 12.347, 0.238], [0.31, 0.238, 12.193]], "sites_fractional": [["O", 0.1971, 0.391, 0.5548], ["O", 0.3242, 0.0674, 0.5149], ["O", 0.5255, 0.9034, 0.0222], ["O", 0.6141, 0.47, 0.9643], ["P", 0.4607, 0.8804, 0.722], ["P", 0.9119, 0.6522, 0.3416], ["Al", 0.5479, 0.7368, 0.551], ["P", 0.1743, 0.3347, 0.2307], ["O", 0.4757, 0.1655, 0.1272], ["O", 0.945, 0.3215, 0.535], ["O", 0.96, 0.9733, 0.6207], ["P", 0.9653, 0.0191, 0.1034], ["O", 0.8651, 0.1714, 0.6776], ["O", 0.6667, 0.5929, 0.2052], ["O", 0.0814, 0.0426, 0.7651], ["P", 0.8065, 0.8526, 0.7896], ["Al", 0.0314, 0.7521, 0.7842], ["O", 0.4078, 0.759, 0.1816], ["O", 0.056, 0.554, 0.5281], ["Al", 0.1949, 0.5332, 0.5098], ["O", 0.3788, 0.1248, 0.3028], ["Al", 0.2063, 0.9626, 0.101], ["O", 0.9289, 0.1369, 0.1176], ["Al", 0.6571, 0.6762, 0.0946], ["O", 0.5557, 0.3346, 0.825], ["O", 0.2773, 0.4758, 0.3974], ["Al", 0.0318, 0.2266, 0.0681], ["O", 0.1049, 0.1749, 0.9614], ["O", 0.5017, 0.9808, 0.2208], ["O", 0.1963, 0.9768, 0.3852], ["O", 0.7418, 0.6201, 0.9843], ["O", 0.3424, 0.2768, 0.4581], ["O", 0.9262, 0.8431, 0.8114], ["Al", 0.8229, 0.046, 0.617], ["O", 0.9141, 0.7438, 0.059], ["O", 0.8041, 0.4161, 0.1551], ["O", 0.2172, 0.8344, 0.171], ["O", 0.7201, 0.544, 0.7961], ["O", 0.0548, 0.1522, 0.5889], ["P", 0.0583, 0.0372, 0.6445], ["P", 0.9845, 0.653, 0.0138], ["P", 0.5873, 0.9797, 0.5355], ["O", 0.8859, 0.9438, 0.167], ["O", 0.667, 0.3945, 0.3448], ["O", 0.9747, 0.9923, 0.9814], ["O", 0.5063, 0.9767, 0.6449], ["O", 0.5041, 0.3569, 0.24], ["O", 0.2897, 0.3257, 0.1829], ["P", 0.8772, 0.4318, 0.0542], ["O", 0.0264, 0.6319, 0.293], ["P", 0.5927, 0.3042, 0.3122], ["Al", 0.6062, 0.8326, 0.9236], ["O", 0.3313, 0.7834, 0.9627], ["O", 0.2847, 0.7744, 0.3495], ["O", 0.54, 0.2457, 0.4111], ["O", 0.8782, 0.1265, 0.4918], ["O", 0.5566, 0.7108, 0.0005], ["P", 0.2545, 0.3586, 0.446], ["Al", 0.0899, 0.0513, 0.9063], ["O", 0.7728, 0.7554, 0.7241], ["P", 0.7192, 0.5237, 0.9172], ["P", 0.4173, 0.0695, 0.1999], ["O", 0.3234, 0.0316, 0.1359], ["Al", 0.7414, 0.6286, 0.6746], ["O", 0.6395, 0.6415, 0.5871], ["O", 0.9923, 0.6482, 0.8908], ["O", 0.8578, 0.7476, 0.2846], ["P", 0.9268, 0.2081, 0.5672], ["O", 0.1287, 0.4479, 0.2067], ["O", 0.1972, 0.9627, 0.9555], ["O", 0.156, 0.7948, 0.8061], ["P", 0.5608, 0.3491, 0.942], ["Al", 0.635, 0.1736, 0.1121], ["O", 0.8443, 0.5506, 0.3423], ["O", 0.4532, 0.3611, 0.0112], ["Al", 0.7392, 0.4925, 0.267], ["O", 0.6836, 0.0481, 0.0925], ["O", 0.6369, 0.2737, 0.008], ["O", 0.6916, 0.0317, 0.5594], ["O", 0.0939, 0.6461, 0.0657], ["Al", 0.8373, 0.8162, 0.1589], ["Al", 0.61, 0.9377, 0.1274], ["P", 0.9663, 0.6284, 0.5714], ["Al", 0.2552, 0.8561, 0.8715], ["Al", 0.1226, 0.5872, 0.1946], ["Al", 0.4255, 0.1527, 0.4354], ["O", 0.3528, 0.9163, 0.7714], ["O", 0.8154, 0.4392, 0.9436], ["O", 0.0788, 0.005, 0.1509], ["O", 0.6045, 0.8618, 0.5042], ["Al", 0.4377, 0.7865, 0.0401], ["O", 0.1731, 0.3118, 0.3595], ["O", 0.9297, 0.545, 0.0662], ["P", 0.2902, 0.7514, 0.2238], ["O", 0.5473, 0.8602, 0.8039], ["O", 0.3066, 0.8615, 0.5211], ["O", 0.524, 0.0435, 0.453], ["O", 0.9648, 0.3502, 0.0354], ["O", 0.4554, 0.7774, 0.6585], ["Al", 0.424, 0.3073, 0.1421], ["O", 0.1617, 0.9749, 0.5953], ["O", 0.7768, 0.9585, 0.7329], ["O", 0.2495, 0.637, 0.217], ["O", 0.2515, 0.6631, 0.5233], ["P", 0.324, 0.7503, 0.4678], ["O", 0.0116, 0.7071, 0.6487], ["O", 0.7434, 0.8453, 0.9032], ["P", 0.2444, 0.9812, 0.4914], ["O", 0.8664, 0.5729, 0.6204], ["O", 0.4413, 0.7149, 0.4591], ["O", 0.6956, 0.8133, 0.1351], ["O", 0.6584, 0.2253, 0.2391], ["O", 0.1029, 0.2517, 0.1865], ["O", 0.9263, 0.6923, 0.4624]]}, "run_times": ["r²SCAN and HSE06 on the channel's crystal in our DFT code (8 atoms): 227 s on 16 vCPUs (AMD EPYC).", "melt, quench and vibrations of the glass with PET-MAD, 6 runs (114 atoms): 1,860 to 2,666 s each on 4 vCPUs (AMD EPYC, Intel Xeon).", "r²SCAN relaxation of the glass in our DFT code, 6 runs (114 atoms): 264 to 468 s each on 16 vCPUs (AMD EPYC, Intel Xeon).", "levels of the glass in our DFT code, once with HSE06 and twice with dielectric-dependent PBE0, 6 runs (114 atoms): 201 to 422 s each on 16 vCPUs (AMD EPYC).", "melt and quench of the insulator on the channel with PET-MAD, 10 runs (242 atoms): 917 to 1,650 s each on 16 vCPUs (AMD EPYC).", "r²SCAN relaxation of the stack in our DFT code, 10 runs (242 atoms): 209 to 518 s each on 16 vCPUs (AMD EPYC, Intel Xeon)."]}